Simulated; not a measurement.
{"material": "anatase TiO₂, as a (001) film at −3% biaxial strain", "wanted": "its permittivity, soft modes and gap, as a capacitor's dielectric", "series": ["anatase TiO₂, as a (001) film under biaxial strain: the strain changes", "anatase TiO₂, as a (hkl) film at −3% biaxial strain: the film's plane changes"], "method": "Plane-wave PAW DFT in VASP 6.6.1 (a patched build, r10), at 0 K and without spin, in a neutral periodic cell, Ti₈O₁₆. It has a cutoff of 600 eV, mostly the GW potentials, a correction for Pulay stress, and 8 k-points, moved a quarter of a step off Γ. The learned potential PET-MAD searched for distortions from 33 shaken starts, and PBEsol relaxed its lowest 3 minima and went on from the lowest. Each functional relaxed the atoms and the lattice itself, and went on downhill wherever a vibration at Γ was unstable, alone or with a strain, whose stiffness was taken from the learned potential. So only distortions with this cell's period were tried. The film is a bulk cell with no surfaces, which can stretch and shear out of its plane. Its strain is counted from the stress-free cell's lattice in the same functional, made tetragonal at its own volume, and is positive in tension. Force constants are by central differences: along all 69 directions in PBEsol, and along the soft and polar ones (13 in r²SCAN+rVV10 and 13 in the LDA) in the others, with PBEsol's between the rest. Optical permittivities and Born charges are by perturbation theory, which VASP doesn't have for meta-GGAs. So each permittivity that is labelled r²SCAN+rVV10 has that functional's structure and forces, but PBEsol's optical part and Born charges on that structure. For fields of 1 MV/cm, the atoms are relaxed at fixed strain under the field's forces on their zero-field Born charges, with the symmetry that the field leaves. Gaps are on a finer mesh through Γ. A hybrid's is for the r²SCAN+rVV10 structure, as PBEsol's gap there plus the hybrid's change from it on a coarse mesh. The dielectric-dependent hybrid is PBE0 with its share of exact exchange set to 1 over PBEsol's mean optical permittivity there.", "definitions": "Permittivities are relative and at fixed strain, for one domain with classical ions at 0 K, and have no part from moving walls, hopping defects or carriers. a, b and c are the conventional axes of the ideal anatase structure, as this cell deforms them. Where it shears them, values along a, b and c are along the three perpendicular directions that lie nearest to them. A mean is a third of the trace. A numerical range is for every force constant being 0.1 eV/Å² stiffer or softer, and a permittivity is given as over a value where a direction that carries a dipole is too flat to resolve. The permittivity between two fields is the change in electric displacement over the change in field, each applied to the relaxed cell. An axis's soft mode is the lowest transverse vibration that gives at least a tenth of the ions' permittivity along it, or else the one that gives most. Where several give about a tenth, a slight change in the forces can change which that is. Even with no strain, a film's plane can split equal vibrations, and so their share. A negative frequency is an imaginary one. A polar distortion is one that allows a polarisation which the ions on their ideal sites wouldn't, and may be only a dopant's off-centring. Shifts are from the nearest ideal sites, less the anions' mean shift. Their polarisation has no part from the electrons, and includes that of the atoms that move around a dopant or vacancy, which isn't ferroelectricity. Space groups hold within 0.012 Å, and coordinations are Hoppe's effective ones. A cell's framework is the bonds of the cations on Ti's sites, up to 1.3 times each one's mean length. The cell counts as its phase while it keeps most of the ideal framework's bonds, gains few others, and keeps roughly its shape, so it may be tilted, distorted, or rebuilt around a dopant.", "known_errors": ["Against measurements, where the first method is judged by marks that were set beforehand. In these checks alone, a cell with any polar distortion counts as having a 1/ε of 0, since none of the measured crystals is ferroelectric.", "1/ε of rutile, anatase, SnO₂ and GeO₂ at room temperature, in r²SCAN+rVV10, PBEsol and the LDA: 7 values are off by a mean 27%, 31% and 21%, or with signs −23%, −31% and −19% (mark 20%). That misses.", "1/ε of rutile, titanates and BaZrO₃ under 50 K, in r²SCAN+rVV10, PBEsol and the LDA: 6 values are off by a mean 32%, 49% and 31%, or with signs −27%, −49% and −2.7% (mark 20%). That misses.", "1/ε between undoped oxides or their axes, in r²SCAN+rVV10, PBEsol and the LDA: 20 changes are off by 23%, 24% and 26% of their mean size (mark 50%); the sign is right in 20, 20 and 20 of 20 (mark 80%). That passes. Scored again afterwards, with each polar cell's own permittivity: 20 changes are off by 24%, 26% and 26% of their mean size; the sign is right in 20, 19 and 20 of 20.", "Anatase's soft mode under strain, with no measurement on strained rutile, in r²SCAN+rVV10, PBEsol and the LDA: 3 changes are off by 113%, 121% and 62% of their mean size (mark 50%); the sign is right in 3, 3 and 3 of 3 (mark 100%). That misses.", "SrTiO₃'s permittivity between ±1 MV/cm at room temperature, from a fit that is probably extrapolated, and which of two directions in rutile a field lowers more, in r²SCAN+rVV10, PBEsol and the LDA: 1 value is off by 39%, 54% and 17%, or with signs 39%, 54% and 17% (mark 30%); the sign is right in 1, 1 and 1 of 1 (mark 100%). That misses.", "Undoped oxides' soft modes at room temperature, in r²SCAN+rVV10, PBEsol and the LDA: 11 values are off by a mean 17%, 27% and 15%, or with signs −14%, −27% and −9% (mark 15%). That misses.", "Lattice constants from rutile to RuO₂, IrO₂ and SnO₂, in r²SCAN+rVV10, PBEsol and the LDA: 6 changes are off by 10%, 17% and 16% of their mean size (mark 20%); the sign is right in 6, 6 and 6 of 6 (mark 100%). That passes.", "Undoped oxides' lattice constants at room temperature, in r²SCAN+rVV10, PBEsol and the LDA: 12 values are off by a mean 0.2%, 0.3% and 1.2%, or with signs −0.2%, −0.3% and −1.2% (mark 0.5%). That passes.", "Undoped oxides' optical permittivity, which for the first method is PBEsol's on its structure, in r²SCAN+rVV10, PBEsol and the LDA: 7 values are off by a mean 15%, 16% and 15%, or with signs 15%, 16% and 15% (mark 10%). That misses.", "Undoped oxides' gaps, mostly optical ones, in HSE06, the dielectric-dependent hybrid, r²SCAN+rVV10, PBEsol and the LDA: 18 values are off by a mean 8%, 6%, 29%, 42% and 40%, or with signs −2.6%, 3.0%, −29%, −42% and −40% (mark 10%); 11 changes are off by 38%, 20%, 38%, 48% and 43% of their mean size (mark 50%); the sign is right in 10, 11, 10, 9 and 10 of 11 (mark 80%). That passes.", "A ferroelectric cell's permittivity is that of one frozen domain. So a dopant or strain that makes it more polar can lower it here, and yet raise it at room temperature, by bringing the Curie point nearer. No such permittivity has a check against measurements.", "A finer k-mesh moved a soft mode's force constant by up to 0.1 eV/Å² in rutile, anatase and SrTiO₃, which is about 3% of a permittivity of 100, and 30% of one of 1,000. Equivalent axes can differ by as much. Four cases were repeated whole on finer meshes, which moved their gaps by under 1%.", "In the first 63 repeats in Quantum ESPRESSO, with other potentials, PBEsol's 1/ε differed by a median 3%. Soft crystals differed more: KTaO₃'s permittivity was about 330 here and 2,500 there, and BaO's 109 and 75.", "The learned potential slightly favours polar forms. Of the first 135 cells that were searched again from another seed, two ended lower, by 1 and 4 meV per formula unit. "], "doubts": ["Some of these results are doubtful; see the notes after them."], "static_permittivity_normal_to_the_film": {"r²SCAN+rVV10": 26.7, "PBEsol": 28.2, "LDA": 26.0}, "static_permittivity_along_a_b_c": {"r²SCAN+rVV10": [34.8, 34.8, 26.7], "PBEsol": [36.2, 36.2, 28.2], "LDA": [33.0, 33.0, 26.0]}, "mean_static_permittivity": {"r²SCAN+rVV10": 32.1, "PBEsol": 33.5, "LDA": 30.7}, "optical_permittivity_along_a_b_c": {"PBEsol on the r²SCAN+rVV10 structure": [6.77, 6.77, 6.07], "PBEsol": [6.75, 6.75, 6.07], "LDA": [6.78, 6.78, 6.08]}, "normal to the film": {"static_permittivity's_numerical_range": {"r²SCAN+rVV10": [26.5, 26.8], "PBEsol": [28.0, 28.4], "LDA": [25.8, 26.2]}, "permittivity_between_fields_of_±1_MV_per_cm": {"r²SCAN+rVV10": 26.6, "PBEsol": 28.2, "LDA": 26.0}, "polarisation_gained_in_each_field_uC_per_cm2": {"r²SCAN+rVV10": [2.26, 2.26], "PBEsol": [2.41, 2.41], "LDA": [2.21, 2.21]}, "energy_stored_in_each_field_J_per_cm3": {"r²SCAN+rVV10": [1.1, 1.1], "PBEsol": [1.21, 1.21], "LDA": [1.1, 1.1]}}, "soft_mode_along_a_b_c_per_cm": {"r²SCAN+rVV10": [275, 275, 334], "PBEsol": [263, 263, 322], "LDA": [266, 266, 344]}, "its_share_of_the_ions'_permittivity": {"r²SCAN+rVV10": [0.56, 0.56, 1.0], "PBEsol": [0.55, 0.55, 1.0], "LDA": [0.51, 0.51, 1.0]}, "the_cell's_lowest_and_highest_optical_vibration_per_cm": {"PBEsol": [34, 855]}, "gap_eV": {"r²SCAN+rVV10": 2.87, "PBEsol": 2.46, "LDA": 2.45, "HSE06": 4.03, "dielectric-dependent hybrid": 3.85}, "dielectric-dependent_hybrid's_share_of_exact_exchange": 0.153, "space_group": {"r²SCAN+rVV10": "I4_1/amd", "PBEsol": "I4_1/amd", "LDA": "I4_1/amd"}, "a_b_c_A": {"r²SCAN+rVV10": [3.662, 3.662, 9.999], "PBEsol": [3.657, 3.657, 10.039], "LDA": [3.63, 3.63, 9.952]}, "angles_deg": {"r²SCAN+rVV10": [90.0, 90.0, 90.0], "PBEsol": [90.0, 90.0, 90.0], "LDA": [90.0, 90.0, 90.0]}, "volume_per_formula_unit_A3": {"r²SCAN+rVV10": 33.52, "PBEsol": 33.56, "LDA": 32.79}, "mean_polar_shift_of_Ti_along_a_b_c_A": {"r²SCAN+rVV10": [0.0, 0.0, 0.0], "PBEsol": [0.0, 0.0, 0.0], "LDA": [0.0, 0.0, 0.0]}, "as_a_film": {"normal_along_a_b_c": [0.0, 0.0, 1.0], "mean_stress_in_the_plane_GPa": {"r²SCAN+rVV10": -8.8, "PBEsol": -8.0, "LDA": -8.4}, "energy_over_the_stress-free_cell_meV_per_formula_unit": {"r²SCAN+rVV10": 57.1, "PBEsol": 52.2, "LDA": 53.8}}, "what_explains_them_in_r²SCAN+rVV10": {"by_element": {"Ti": {"mean_bond_A": 1.924, "shortest_bond_A": 1.893, "coordination": 5.8, "largest_shift_A": 0.0, "mean_PBEsol_born_charge_along_a_b_c_e": [6.54, 6.54, 5.47]}, "O": {"largest_shift_A": 0.06, "mean_PBEsol_born_charge_along_a_b_c_e": [-3.27, -3.27, -2.74]}}, "framework's_bonds": {"ideal": 48, "lost": 0, "new": 0}, "valence_edge": {"over_the_mean_potential_at_the_oxygen_cores_eV": 122.21, "elements'_shares": {"O": 0.98}}, "conduction_edge": {"over_the_mean_potential_at_the_oxygen_cores_eV": 125.08, "elements'_shares": {"Ti": 0.98}}}, "changes": {"from": "anatase TiO₂, as a (001) film at 0% biaxial strain", "1000 over the static permittivity normal to the film": {"r²SCAN+rVV10": 1.5, "PBEsol": 1.7, "LDA": 2.0, "methods_agree_on_the_sign": "yes"}, "1000 over the mean static permittivity": {"r²SCAN+rVV10": 10.3, "PBEsol": 10.6, "LDA": 10.2, "methods_agree_on_the_sign": "yes"}, "the permittivity between fields of ±1 MV/cm normal to the film": {"r²SCAN+rVV10": -1.2, "PBEsol": -1.4, "LDA": -1.4, "methods_agree_on_the_sign": "yes"}, "the gap, in eV": {"r²SCAN+rVV10": 0.32, "PBEsol": 0.32, "LDA": 0.34, "HSE06": 0.34, "dielectric-dependent hybrid": 0.35, "methods_agree_on_the_sign": "yes"}}, "r²SCAN+rVV10_structure": {"cell_A": [[3.662, 3.662, 0.0], [3.662, -3.662, 0.0], [0.0, 0.0, -9.999]], "fractional_positions": {"Ti": "0.0000 0.5000 0.5000; 0.5000 0.0000 0.5000; 0.2500 0.2500 0.2500; 0.0000 0.0000 0.0000; 0.2500 0.7500 0.7500; 0.7500 0.2500 0.7500; 0.7500 0.7500 0.2500; 0.5000 0.5000 0.0000", "O": "0.0000 0.5000 0.2980; 0.0000 0.5000 0.7020; 0.0000 0.0000 0.7980; 0.5000 0.0000 0.2980; 0.2500 0.2500 0.0480; 0.2500 0.2500 0.4520; 0.5000 0.0000 0.7020; 0.0000 0.0000 0.2020; 0.2500 0.7500 0.5480; 0.2500 0.7500 0.9520; 0.5000 0.5000 0.7980; 0.7500 0.2500 0.5480; 0.7500 0.7500 0.0480; 0.7500 0.7500 0.4520; 0.7500 0.2500 0.9520; 0.5000 0.5000 0.2020"}}, "notes_on_the_results": {"doubts": ["In the LDA a vibration is so flat that the space group, and the directions of any tilts or polarisation, aren't settled."]}, "run_times": ["a search with the learned potential PET-MAD, 2 runs (24 atoms): 60 to 145 s each on 16 vCPUs (AMD EPYC).", "PBEsol relaxation in VASP, 6 runs (24 atoms): 164 to 294 s each on 16 vCPUs (AMD EPYC, Intel Xeon).", "PBEsol forces on displaced atoms in VASP, 2 runs (24 atoms): 467 to 558 s each on 16 vCPUs (AMD EPYC).", "r²SCAN+rVV10 relaxation in VASP, 2 runs (24 atoms): 640 to 748 s each on 16 vCPUs (Intel Xeon).", "PBEsol permittivity and Born charges by perturbation theory in VASP, 3 runs (24 atoms): 508 to 895 s each on 16 vCPUs (AMD EPYC).", "r²SCAN+rVV10 forces on displaced atoms in VASP, 2 runs (24 atoms): 797 to 898 s each on 16 vCPUs (AMD EPYC).", "r²SCAN+rVV10 relaxation under constant forces in VASP (24 atoms): 662 s on 16 vCPUs (AMD EPYC).", "r²SCAN+rVV10 levels on a fine mesh in VASP (24 atoms): 359 s on 16 vCPUs (Intel Xeon).", "PBEsol relaxation under constant forces in VASP (24 atoms): 122 s on 16 vCPUs (AMD EPYC).", "PBEsol levels on a fine mesh in VASP, 3 runs (24 atoms): 201 to 396 s each on 16 vCPUs (AMD EPYC).", "LDA relaxation in VASP, 2 runs (24 atoms): 118 to 190 s each on 16 vCPUs (AMD EPYC, Intel Xeon).", "LDA forces on displaced atoms in VASP, 2 runs (24 atoms): 192 to 302 s each on 16 vCPUs (AMD EPYC).", "LDA permittivity and Born charges by perturbation theory in VASP (24 atoms): 406 s on 16 vCPUs (AMD EPYC).", "LDA relaxation under constant forces in VASP (24 atoms): 76 s on 16 vCPUs (Intel Xeon).", "LDA levels on a fine mesh in VASP (24 atoms): 249 s on 16 vCPUs (AMD EPYC).", "HSE06 single point in VASP, 2 runs (24 atoms): 485 to 685 s each on 32 vCPUs (AMD EPYC).", "dielectric-dependent hybrid single point in VASP (24 atoms): 772 s on 32 vCPUs (AMD EPYC)."]}